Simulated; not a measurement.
{"formula": "Cs2CaMnI6", "space_group": "P-3m1", "property": "refractive index and optical absorption", "method": {"name": "r²SCAN+U+rVV10 by independent particles, moved to HSE06's gap, without excitons, local fields, phonons or spin–orbit coupling", "program": "dft", "known_error": "We have no test on magnets, and in our tests on 54 other crystals with direct gaps over 1.2 eV, it missed the refractive index measured below the gap by 3% on average."}, "notes": ["In a magnet one shift for all transitions is crude, and those within an ion's own shell, which colour many such crystals, are missing. If p, d or f levels of I form a band edge, spin–orbit coupling mixes them, which can brighten a weak or forbidden transition, though not one that parity forbids, and can shrink the spread between polarisations.", "Spin–orbit coupling, which is left out, narrows the band gap by an estimated 0.11 eV, and may move the onsets by as much.", "The onsets share the error of HSE06's gap. We have no test on such magnets, and in our tests on 44 magnetic insulators of 3d metals HSE06 missed the measured gap by 0.7 eV on average.", "The remaining notes are on the crystal's structure and ground state.", "In our tests on five chlorides and bromides, the gap in r²SCAN with a U was up to 1.5 eV too narrow.", "With spin–orbit coupling a gap in r²SCAN+U+rVV10 is usually too narrow, so it needn't be nearer the real one than the gap without.", "r²SCAN+U+rVV10 can choose the wrong magnetic order, or give one to a crystal that really has none."], "caution": "Some of these results are doubtful; see the notes after them.", "values": {"refractive_index_at_long_wavelengths": 1.94, "electronic_permittivity": 3.74, "refractive_index_at_589_nm": 2.0, "birefringence_at_long_wavelengths": 0.001, "birefringence_at_589_nm": 0.001, "abbe_number": 22, "onset_of_direct_absorption_at_1_per_μm_eV": 4.09, "onset_above_band_gap_eV": 0.31, "onset_of_direct_absorption_at_10_per_μm_eV": 4.46, "direct_absorption_at_589_nm_per_μm": 0, "efficiency_of_an_ideal_solar_cell_0.5_μm_thick_by_direct_absorption_percent": 0.1}, "structure": {"cell": {"a": 8.252, "c": 7.152}, "sites": [["Cs", "2d", "1/3", "2/3", 0.255], ["Ca", "1a", 0, 0, 0], ["Mn", "1b", 0, 0, 0.5], ["I", "6i", 0.1686, 0.8314, 0.7343]], "relaxed_in": "r²SCAN+U+rVV10 (U = 1.7 eV on Mn)", "starting_structure": "a calculated one from the Alexandria database"}, "ground_state": {"method": "r²SCAN+U+rVV10", "program": "dft", "energy_above_hull_meV_per_atom": 13, "magnetic_order": "antiferromagnetic"}, "notes_on_the_results": {"notes": ["Every transition is moved up by 0.56 eV, which makes the least direct gap 3.82 eV, as in HSE06. The band gap in HSE06 is 3.78 eV, and without phonons nothing is absorbed between the two.", "The transition across r²SCAN+U+rVV10's least direct gap is forbidden or nearly so: its Kane energy 2|p|²/m is under 0.01 eV. The first transition at that point whose mean Kane energy is 1 eV or more lies 0.36 eV higher.", "Some polarisation reaches 1 per μm at 3.88 eV, and at 4.37 eV all of them do, a spread of 0.49 eV. By axis, it is first reached at 4.07 eV across c and 4.37 eV along c. In between, the strongest absorption falls back to 0.51 per μm, at 4.04 eV.", "Up to 11 eV, the mean ε₂, smoothed by 0.1 eV, has a peak of 6.4 at 7.5 eV.", "The order of its spins splits polarisations that the given structure makes alike, so the spread of the onsets is unsure, and the birefringence may owe something to that order.", "The remaining notes are on the crystal's structure and ground state.", "The spins lie 7.2 Å or more apart and hardly couple, so they would be paramagnetic at all but the lowest temperatures.", "The ground state's band edges weren't searched for again with spin–orbit coupling, so its gap with that may be too wide."]}, "run_times": {"this_property": ["HSE06 single point with band energies (20 atoms, 12 k-points, bands at 5 k-points, spin-polarised): 1.7 min on 32 vCPUs (Intel Xeon).", "r²SCAN+U+rVV10 single point with independent-particle optics (20 atoms, 72 k-points, 304 bands, k·p interpolation between the k-points, spin-polarised): 9.4 min on 16 vCPUs (Intel Xeon).", "r²SCAN+U+rVV10 single point with independent-particle optics (20 atoms, 72 k-points, 1 k-point for the optics, 74 empty bands, spin-polarised): 75 s on 16 vCPUs (AMD EPYC).", "Together these used 3.7 vCPU-hours."]}}